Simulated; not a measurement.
{"material": "Sr on CdS(000-1)", "family": "semiconductors under one contact", "design": {"semiconductor": "CdS", "face": "(000-1)", "contact": "Sr"}, "name": "Sr on CdS(000-1)", "semiconductor": "CdS", "semiconductor_face": "(000-1)", "contact": "Sr", "contact_structure": "fcc", "contact_space_group": "Fm-3m", "spin": "none, so any magnetic order is left out", "terminating_element": null, "segregated_element": null, "method": "Periodic cells of alternating semiconductor and contact, each with two interfaces and its own orientation of the contact, which takes the strain. The learned potential PET-MAD chose each cell's endings and arrangement. Our DFT code then relaxed all but the semiconductor's middle in r²SCAN (PAW, 480 eV). A barrier joins r²SCAN's Fermi level to the bulk's HSE06 band edges through the electrostatic potential in that middle, with spin–orbit coupling in the valence edge. It is the named face's, and the interface energy is the mean of that face's and the opposite one's. The interface energy is against the bulk semiconductor and the strained contact, whose strain energy is the learned potential's, at the chemical potentials given, which are in the middle of any range that is left free, and against the pure element for any added atoms. That with no reservoir has each cell at the potentials that favour it least, of those that the two crystals allow. A relaxation has settled once its forces are under 0.12 eV/Å and the next step promises under 0.03 eV, or once they are under 0.35 eV/Å and two steps have gained under 0.03 eV.", "check_against_measurements": {"summary": "The calculated electron barriers were compared with 84 published values, for cleanly laid metals and a few silicides on 16 semiconductors, and their difference between two semiconductors under one contact was 0.42 eV off (root mean square), or 0.38 eV without two partly finished cases. Diamond, SiC, GaN and ZnO were then set aside, as their barriers had been 0.6 to 1.2 eV off in separate checks of changing the contact, and on the other eleven it was 0.30 eV off, against 0.58 eV for predicting none, with barriers that were 0.16 eV too low on average, and nearly 0.4 eV on ZnS, ZnTe and CdTe. The difference between two contacts on one III–V crystal was worse than predicting none, and so was that between two nitrides or other such compounds on Si or Ge. On Ge, counting a later comparison, six of the seven contacts that were calculated under 0.35 eV measure 0.49 to 0.60. The ordered alloys, InAs, GaSb, AlSb, AlP, BP, BAs, BeTe, CdSe, the polar faces of CdS, compound contacts on any of these but Si and Ge, hole barriers, interface energies and the effect of changing the face are unchecked.", "properties": {"electron barrier": {"bar": "missed, with an error in a change of 0.42 eV, against a bar of 0.40 and 1.50 for predicting no change, once two partly finished cases are counted", "least_change_taken_as_resolved": "0.45 eV"}}, "failed": {"a barrier's change between two contacts on one III–V crystal": "an error in a change of 0.22 eV, against a bar of 0.40 and 0.17 for predicting no change", "a barrier's change between two nitrides or other such compounds on Si or Ge": "an error in a change of 0.36 eV, against a bar of 0.40 and 0.26 for predicting no change"}}, "notes": ["on this polar face the barrier is rough, as the potential's slope in the semiconductor's middle is followed in a straight line to the face", "every interface is clean and at 0 K; the search lets the outer 3 to 4 Å of each crystal mix, which for a reactive metal can take up most or all of the contact, as that may be only 11 Å thick", "the search is short and can miss the lowest arrangement, and the barriers have no image lowering or band bending", "the k-mesh is shifted to leave out the zone's centre, so states at a band's very edge aren't sampled; a negative barrier means that the Fermi level lies in the band, and its size is rough", "VASP supplied the band edges' small steps from the k-mesh to the true extrema, and the spin–orbit shift", "the search could add or remove outer atoms, so the element that meets the contact needn't be the one that usually ends this face"], "caution": "Some of these results are doubtful; see the notes after them.", "electron_barrier_eV": -0.53, "hole_barrier_eV": 2.69, "hse06_band_gap_eV": 2.16, "interface_energy_J_per_m2": -4.73, "interface_energy_with_no_reservoir_J_per_m2": -3.87, "values_are": "means over the cells", "cells_without_a_result": 0, "barrier_standard_error_eV": 0.14, "barrier_standard_error_is": "from the 0.14 eV by which such a contact's cells usually scatter", "chemical_potentials_against_the_elements_eV": {"Cd": -0.81, "S": -0.81, "Sr": 0.0}, "cells": [{"contact_face": "(111)", "contact_strains_percent": [-3.3, -3.3], "area_angstrom2": 45.2, "formula": "Cd21S27Sr16", "electron_barrier_eV": -0.53, "hole_barrier_eV": 2.69, "interface_energy_J_per_m2": -4.73, "rough_electron_barrier_at_the_opposite_face_eV": 1.64, "k_mesh": [4, 4, 1], "largest_force_eV_per_angstrom": 0.097, "relaxation_settled": true, "thickest_mixed_layer_angstrom": 5.7, "contact_atoms": 16, "contact_atoms_over_3.6_angstrom_from_the_semiconductors": 3, "structure_from_the_learned_potential": {"lattice_angstrom": [[6.256, 3.612, 0.0], [-6.256, 3.612, 0.0], [3.303, 0.389, 42.19]], "species": ["S", "S", "S", "Sr", "Sr", "Sr", "S", "S", "Cd", "Cd", "Cd", "S", "S", "S", "Cd", "Cd", "Cd", "S", "S", "S", "Cd", "Cd", "Cd", "S", "S", "S", "Cd", "Cd", "Cd", "S", "S", "S", "Cd", "Cd", "Cd", "S", "S", "S", "Cd", "Cd", "Cd", "S", "S", "S", "Sr", "Cd", "Cd", "Cd", "S", "S", "Sr", "Sr", "Sr", "S", "S", "Sr", "Sr", "Sr", "Sr", "Sr", "Sr", "Sr", "Sr", "Sr"], "cartesian_positions_angstrom": [[-1.755, 6.228, -14.863], [-4.075, 2.277, -14.794], [-0.087, 2.587, -14.816], [0.031, 4.883, -12.762], [-2.017, 1.214, -12.764], [1.924, 1.115, -10.988], [-1.836, 3.526, -11.204], [2.132, 3.875, -11.213], [-0.659, 6.843, -9.77], [-1.988, 3.528, -8.617], [2.06, 3.742, -8.624], [-4.174, 4.818, -8.11], [4.28, 4.725, -7.996], [-0.025, 4.959, -7.996], [-4.17, 4.816, -5.5], [-2.085, 1.204, -5.5], [0.0, 4.816, -5.5], [-2.085, 3.612, -4.666], [0.0, 0.0, -4.666], [2.085, 3.612, -4.666], [-2.085, 3.612, -2.112], [0.0, 0.0, -2.112], [2.085, 3.612, -2.112], [-4.17, 4.816, -1.277], [-2.085, 1.204, -1.277], [0.0, 4.816, -1.277], [-4.17, 4.816, 1.277], [-2.085, 1.204, 1.277], [0.0, 4.816, 1.277], [-2.085, 3.612, 2.112], [0.0, 0.0, 2.112], [2.085, 3.612, 2.112], [-2.085, 3.612, 4.666], [0.0, 0.0, 4.666], [2.085, 3.612, 4.666], [-4.17, 4.816, 5.5], [-2.085, 1.204, 5.5], [0.0, 4.816, 5.5], [0.0, 4.873, 7.989], [4.116, 4.774, 7.989], [-4.101, 4.771, 8.037], [-2.014, 3.563, 8.866], [2.018, 3.603, 9.046], [-0.029, 0.054, 9.043], [-0.12, 2.47, 10.929], [-1.283, 6.062, 11.198], [2.41, 5.314, 11.186], [-2.887, 4.066, 12.328], [1.197, 3.899, 13.148], [-0.699, 0.624, 13.149], [3.288, 5.195, 14.646], [-0.775, 5.384, 14.64], [1.339, 1.631, 14.859], [1.3, 6.417, 16.589], [3.428, 2.877, 16.59], [5.5, 3.99, 18.374], [1.374, 4.069, 18.377], [-2.883, 4.069, 18.317], [-0.756, 2.872, 21.887], [1.319, 6.46, 22.008], [3.436, 2.841, 22.006], [-0.751, 5.288, 26.329], [1.312, 1.705, 25.665], [3.44, 5.279, 25.665]]}, "structure_relaxed_in_r2scan": {"lattice_angstrom": [[6.256, 3.612, 0.0], [-6.256, 3.612, 0.0], [3.288, 0.376, 42.184]], "species": ["S", "S", "S", "Sr", "Sr", "Sr", "S", "S", "Cd", "Cd", "Cd", "S", "S", "S", "Cd", "Cd", "Cd", "S", "S", "S", "Cd", "Cd", "Cd", "S", "S", "S", "Cd", "Cd", "Cd", "S", "S", "S", "Cd", "Cd", "Cd", "S", "S", "S", "Cd", "Cd", "Cd", "S", "S", "S", "Sr", "Cd", "Cd", "Cd", "S", "S", "Sr", "Sr", "Sr", "S", "S", "Sr", "Sr", "Sr", "Sr", "Sr", "Sr", "Sr", "Sr", "Sr"], "cartesian_positions_angstrom": [[-1.714, 6.244, -14.894], [-4.061, 2.244, -14.822], [-0.102, 2.601, -14.82], [0.029, 4.867, -12.778], [-2.031, 1.215, -12.775], [1.895, 1.102, -10.945], [-1.867, 3.551, -11.226], [2.134, 3.841, -11.23], [-0.696, 6.82, -9.778], [-1.988, 3.526, -8.646], [2.057, 3.743, -8.649], [-4.172, 4.819, -8.091], [4.274, 4.728, -7.997], [-0.025, 4.954, -7.996], [-4.17, 4.816, -5.5], [-2.085, 1.204, -5.5], [0.0, 4.816, -5.5], [-2.085, 3.612, -4.666], [0.0, 0.0, -4.666], [2.085, 3.612, -4.666], [-2.085, 3.612, -2.112], [0.0, 0.0, -2.112], [2.085, 3.612, -2.112], [-4.17, 4.816, -1.277], [-2.085, 1.204, -1.277], [0.0, 4.816, -1.277], [-4.17, 4.816, 1.277], [-2.085, 1.204, 1.277], [0.0, 4.816, 1.277], [-2.085, 3.612, 2.112], [0.0, 0.0, 2.112], [2.085, 3.612, 2.112], [-2.085, 3.612, 4.666], [0.0, 0.0, 4.666], [2.085, 3.612, 4.666], [-4.17, 4.816, 5.5], [-2.085, 1.204, 5.5], [0.0, 4.816, 5.5], [0.012, 4.878, 8.001], [4.116, 4.77, 8.001], [-4.128, 4.793, 8.045], [-2.023, 3.57, 8.787], [2.019, 3.598, 9.058], [-0.024, 0.065, 9.05], [-0.199, 2.525, 10.94], [-1.214, 5.974, 11.22], [2.478, 5.359, 11.199], [-2.917, 4.1, 12.546], [1.184, 3.89, 13.185], [-0.701, 0.638, 13.174], [3.281, 5.19, 14.667], [-0.765, 5.401, 14.674], [1.298, 1.657, 14.932], [1.3, 6.422, 16.653], [3.429, 2.9, 16.65], [5.505, 3.993, 18.432], [1.369, 4.07, 18.422], [-2.862, 4.064, 18.344], [-0.757, 2.848, 21.903], [1.322, 6.428, 22.048], [3.438, 2.806, 22.038], [-0.752, 5.282, 26.437], [1.318, 1.694, 25.654], [3.439, 5.256, 25.655]]}}], "notes_on_the_results": {"notes": ["in cell 1 the two interfaces together are rich in the semiconductor's anions, as the search could choose among a face's endings and add atoms; a real contact with fewer to draw on could have another barrier", "at electron barriers under 0.18 eV the Fermi level is inside r²SCAN's own conduction band, whose electrons may hold the barrier up", "in its cell the two crystals have mixed, so the interface isn't abrupt: the barrier there is that of the mixed layer found, and not of the contact's own crystal and face, and the interface energy includes the heat of that reaction, as far as this thin cell and short search let it go", "the search could add or remove atoms at the chemical potentials given, as if from a reservoir, and the interface energy includes what that gained; had the two crystals been their only source, with pure elements left over, the same cells would give −3.87 J/m², or less if those elements reacted in turn", "the calculated gap is 0.2 to 0.4 eV narrower than the measured one"]}, "run_times": ["structure search with the learned potential PET-MAD (64 atoms): 283 s on 16 vCPUs (AMD EPYC).", "r²SCAN relaxation in our DFT code (64 atoms): 100 s on 16 vCPUs (Intel Xeon).", "r²SCAN single point in our DFT code (64 atoms): 196 s on 16 vCPUs (AMD EPYC)."]}